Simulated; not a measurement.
{"formula": "HfFeAl", "space_group": "P-62m", "property": "magnetocrystalline anisotropy and orbital moments", "method": {"name": "r²SCAN with spin–orbit coupling, in the projected form, by second variation, summed by tetrahedra, without the spins' canting", "program": "dft", "known_error": "On 20 ferromagnetic metals in our tests, given their measured structures and orders, it had the measured easy direction for 16 and the anisotropy constant within a factor of two for 10, but another order can reverse its sign. r²SCAN has no unique form for spins that can tilt. On 60 random magnets with small cells, in the DFT code but with smearing, older PAW data and coarser k-meshes, the spin–orbit part in its multicollinear form, which we trust less, differed from the projected form's by a median of 21%, and had the other sign for 6."}, "notes": ["In the calculated order, spins are parallel out to 4.01 Å, and opposed in all of the Fe1–Fe2 pairs at 4.36 Å and in none of the Fe2–Fe2 pairs at 5.27 Å. An element's sites are numbered as they come in the structure. The real crystal's pattern can be another.", "With so heavy an element, second variation can be a third off a self-consistent result.", "The anisotropy is for 0 K, and includes the dipolar energy. We haven't tested the orbital moments against measurements.", "The remaining notes are on the crystal's structure and ground state.", "r²SCAN puts the magnetic metals Cr, Fe and Co too low in energy beside many of their compounds, so one that has been made can seem unstable, most of all where that element is among its competing phases.", "r²SCAN can give a metal moments that are too large, or that the real one lacks, and can choose the wrong order."], "caution": "The crystal's structure or ground state is in some doubt; see the notes after the results.", "values": {"anisotropy_constant_MJ_per_m3": 1.79, "anisotropy_energy_meV_per_magnetic_atom": 0.53, "easy_axis": "c", "direction_is_clear_of_the_k_point_error": true, "spin_magnetisation_T": 0.08, "orbital_moments_μB": {"spins along c": {"Hf": -0.018, "Fe1": 0.092, "Fe2": 0.042}, "spins along a": {"Hf": -0.014, "Fe1": 0.066, "Fe2": 0.069}}}, "structure": {"cell": {"a": 6.938, "c": 3.423}, "sites": [["Hf", "3f", 0.405, 0, 0], ["Fe", "1a", 0, 0, 0], ["Fe", "2d", "1/3", "2/3", 0.5], ["Al", "3g", 0.7459, 0, 0.5]], "relaxed_in": "r²SCAN", "starting_structure": "a calculated one from the Alexandria database"}, "ground_state": {"method": "r²SCAN", "program": "dft", "energy_above_hull_meV_per_atom": 125, "magnetic_order": "ferrimagnetic"}, "notes_on_the_results": {"notes": ["Spin–orbit coupling is added to the collinear state by second variation. In r²SCAN the spin moments within atomic spheres are Hf −0.18, Fe1 −1.90, Fe2 2.00 μB.", "The easy axis is c. Spins at right angles to it, along a, cost 0.53 meV per magnetic atom more, so K = 1.79 MJ/m³, to within about 0.11 from the k-points and how they are summed.", "In meV per magnetic atom, the energy along a less that along c is made of +0.59 from spin–orbit coupling in second variation with smearing, −0.07 from removing the smearing and +0.01 from the dipolar fields between the atoms (without a sample's shape). Half the change in each element's spin–orbit energy is Hf +0.78, Fe −0.19, Al +0.00. That splits what two elements cause together equally between them, and would add up to the first part if second order were exact.", "Orbital moments are means over a site's atoms, projected on orthogonalised (Löwdin) atomic orbitals, in second variation, and positive where parallel to the atom's spin.", "The anisotropy field 2|K|/M would be 59.8 T and the hardness 19.96, but no field, magnetic hardness or energy product is given as a value where μ₀M is under 0.2 T.", "The dipolar part is summed over the spin density of the run without spin–orbit coupling. It leaves out each atom's field on itself, taking an atom to be all the points that lie nearest to it.", "In its projected form, r²SCAN sees the spin density only along the direction that is being tested, so a tilt of the spins away from that direction has no exchange field. Symmetry lets the spins cant when they lie along some of these directions. The projected form leaves out the energy of that canting, which can exceed the whole anisotropy, and reverse its sign.", "By the DFT code's own check, the state without spin–orbit coupling may be unstable. No lower one was sought, and it could have another anisotropy.", "The finest k-mesh has 8,019 points. The directions' energies are summed on it by tetrahedra, which have no smearing but converge more slowly with the k-mesh. The density, the spin and orbital moments and the elements' shares have a Gaussian smearing of 0.1 eV. The PAW data and the cutoff, of 561 eV, are the defaults of the DFT code.", "The remaining notes are on the crystal's structure and ground state.", "Another structure of this formula, one from the Materials Project in space group Amm2, lies 116 meV per atom below the crystal."]}, "run_times": {"this_property": ["r²SCAN single point (9 atoms, 297 k-points, spin-polarised): 73 s on 4 vCPUs (Intel Xeon).", "NumPy and SciPy, dipolar sum over the spin density: 11 s on 4 vCPUs (Intel Xeon).", "r²SCAN single point with force-theorem magnetic anisotropy, continued from the converged state, 2 runs (9 atoms, 297 k-points, spin-polarised): 7.0 min (2,376-point k-mesh for the non-self-consistent bands) and 15 min (8,019-point k-mesh for the non-self-consistent bands) on 4 vCPUs (Intel Xeon).", "Together these used 93 vCPU-minutes."]}}